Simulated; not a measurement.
{"formula": "SrInAlTe4", "space_group": "P4/nbm", "property": "Seebeck coefficient against doping and temperature", "of": {"carriers": "holes"}, "method": {"name": "Boltzmann equation at a constant relaxation time, on HSE06's bands with spin–orbit coupling, as our own script fitted them to its levels and r²SCAN's", "program": "The DFT code and BoltzTraP2 26.3.1", "known_error": "In our tests on 16 doped crystals with gaps under 1 eV in r²SCAN, it missed 66 measured coefficients by 20 μV/K in the median, and nine in ten by under 70. Our checks add no k-points between the lines that a note describes, so a value can occasionally be off by several times what they show, above all where many bands cross near an edge, as in a supercell."}, "notes": ["Each mass is that of one parabolic band with as many holes and the same conductivity or Seebeck coefficient.", "The values without an axis are for grains of all orientations side by side.", "While one sign of carrier conducts, the coefficient depends on how the relaxation time changes with energy, and not on its length. The second set of values has scattering in proportion to the density of states, which in doped crystals missed measurements by more, nearly always falling short, and sometimes had the wrong sign.", "The highest power factor is sought among the dopings of 10¹⁷ to 10²¹ per cm³ that give the coefficient the carriers' own sign, and leave the Fermi level within 0.5 eV of the gap.", "Doping only moves the Fermi level in the static crystal's bands, which is crude at 10²¹ per cm³. Phonon drag and polarons are left out, and whether the crystal can be so doped or so heated isn't calculated.", "The remaining notes are on the crystal's structure and ground state.", "Without spin–orbit coupling, a narrow gap in r²SCAN+rVV10 of a compound of Sb, Te, Hg or Tl can be too wide as well as too narrow.", "With spin–orbit coupling a gap in r²SCAN+rVV10 is usually too narrow, so it needn't be nearer the real one than the gap without."], "values": {"net_doping_per_cm3": [1e+18, 1e+19, 1e+20, 1e+21], "seebeck_coefficient_microvolt_per_K": {"300 K": [545, 347, 161, 44], "600 K": [634, 436, 242, 80], "900 K": [679, 484, 289, 109]}, "seebeck_coefficient_with_scattering_by_density_of_states_microvolt_per_K": {"300 K": [504, 307, 123, 24], "600 K": [590, 392, 200, 52], "900 K": [593, 441, 247, 75]}, "seebeck_coefficient_by_axis_microvolt_per_K": {"a": {"300 K": [552, 354, 169, 38], "600 K": [637, 439, 244, 71], "900 K": [678, 483, 286, 103]}, "c": {"300 K": [538, 340, 152, 51], "600 K": [630, 432, 240, 90], "900 K": [680, 487, 292, 116]}}, "conductivity_over_relaxation_time_1e18_per_ohm_m_s": {"300 K": [0.038, 0.38, 3.4, 24], "600 K": [0.03, 0.3, 2.9, 23], "900 K": [0.026, 0.26, 2.5, 21]}, "conductivity_over_relaxation_time_by_axis_1e18_per_ohm_m_s": {"a": {"300 K": [0.029, 0.29, 2.7, 20], "600 K": [0.024, 0.24, 2.3, 18], "900 K": [0.021, 0.21, 2.0, 16]}, "c": {"300 K": [0.056, 0.56, 4.9, 32], "600 K": [0.042, 0.42, 4.0, 32], "900 K": [0.036, 0.36, 3.5, 30]}}, "undoped_seebeck_coefficient_microvolt_per_K": {"600 K": -624, "900 K": -465}, "undoped_seebeck_coefficient_with_scattering_by_density_of_states_microvolt_per_K": {"600 K": -1058, "900 K": -711}, "undoped_seebeck_coefficient_by_axis_microvolt_per_K": {"a": {"600 K": -541, "900 K": -406}, "c": {"600 K": -696, "900 K": -515}}, "undoped_conductivity_over_relaxation_time_1e18_per_ohm_m_s": {"600 K": 2.7e-05, "900 K": 0.003}, "undoped_conductivity_over_relaxation_time_by_axis_1e18_per_ohm_m_s": {"a": {"600 K": 1.9e-05, "900 K": 0.002}, "c": {"600 K": 4.3e-05, "900 K": 0.0048}}, "undoped_carriers_of_each_sign_per_cm3": {"600 K": 190000000000000.0, "900 K": 2.2e+16}, "fermi_level_below_the_valence_band_top_eV": {"300 K": [-0.11, -0.04, 0.03, 0.19], "600 K": [-0.27, -0.15, -0.02, 0.18], "900 K": [-0.45, -0.27, -0.08, 0.16]}, "conductivity_mass_in_electron_masses": {"300 K": [0.74, 0.75, 0.82, 1.2], "600 K": [0.93, 0.93, 0.98, 1.2], "900 K": [1.1, 1.1, 1.1, 1.4]}, "seebeck_mass_in_electron_masses": {"300 K": [1.5, 1.5, 1.5, 1.5], "600 K": [1.5, 1.5, 1.5, 1.4], "900 K": [1.4, 1.4, 1.4, 1.3]}, "highest_power_factor_over_relaxation_time_1e10_W_per_m_K2_s": {"300 K": 8.9, "600 K": 20, "900 K": 29}, "doping_at_that_power_factor_per_cm3": {"300 K": 1e+20, "600 K": 3e+20, "900 K": 4e+20}, "seebeck_coefficient_at_that_power_factor_microvolt_per_K": {"300 K": 161, "600 K": 158, "900 K": 168}, "gap_of_these_bands_eV": 1.27}, "structure": {"origin_choice": 2, "cell": {"a": 8.339, "c": 7.005}, "sites": [["Sr", "2a", 0.25, 0.25, 0], ["In", "2d", 0.75, 0.25, 0.5], ["Al", "2c", 0.75, 0.25, 0], ["Te", "8m", 0.073, 0.927, 0.2329]], "relaxed_in": "r²SCAN+rVV10", "starting_structure": "a calculated one, made by putting other elements into a structure from the Materials Project or the Crystallography Open Database and relaxing it with the learned potential PET-OMat"}, "ground_state": {"method": "r²SCAN+rVV10", "program": "dft", "energy_above_hull_meV_per_atom": 0, "magnetic_order": "none"}, "notes_on_the_results": {"notes": ["The bands are r²SCAN's, corrected by a fit to HSE06's own levels at 35 k-points. Near the edges the fit misses a point that is left out of it by about 2 meV, on average.", "The bands have a gap of 1.27 eV, against a gap of 0.98 eV in r²SCAN with spin–orbit coupling.", "Within 0.3 eV of their top, the valence bands have maxima at a point near k = (0.17, 0.17, 0) (4 valleys). Here k is in the reciprocal axes of the conventional cell. Valleys with a barrier of under 15 meV between them count as one. Where two bands cross, the interpolation can make the crossing look like a valley.", "The sums count the calculated bands' states within 1.2 eV of the band edges, with BoltzTraP2's limit on the Fermi function's argument (fd._FD_XMAX) set to 60. For the second set, our script finds the mean squared velocity at each energy in bins of 0.005 meV, on up to eight randomly shifted k-meshes.", "BoltzTraP2 interpolated the bands from 367 k-points that symmetry leaves distinct, and misses further points near the edges by about 1 meV. The crystal's lattice planes lie up to 8.3 Å apart, so each k-point near a band edge was put on a line of 16 across the zone, at right angles to those planes. As a check, the sums were repeated with lines of half as many, with other random shifts. That changes the given tables of Seebeck coefficients and conductivities by 2% or less, with a coefficient's size taken as at least 86 μV/K and at most 500.", "At 900 K and light doping, the undoped crystal's own electrons and holes shrink the second set's values. Those values then hang on the gap.", "The undoped values hang on the gap, and the coefficient above all on the assumption that electrons and holes have the same relaxation time. At 600 and 900 K they hold only for a perfect crystal, since a real one's defects can outnumber so few carriers. At 300 K so few carriers cross the gap that they aren't given."]}, "run_times": {"this_property": ["r²SCAN single point, 2 runs (14 atoms): 10 s (24 k-points) and 27 s (96 k-points) on 4 vCPUs (AMD EPYC).", "r²SCAN single point with band energies (14 atoms, 24 k-points, bands at 35 k-points): 10 s on 16 vCPUs (AMD EPYC).", "r²SCAN single point with band energies (14 atoms, 24 k-points, bands at 31 k-points): 33 s on 4 vCPUs (AMD EPYC).", "r²SCAN+SOC single point with band energies, 5 runs (14 atoms, 24 k-points): from 16 s (bands at 5 k-points) to 2.1 min (bands at 85 k-points) on 16 vCPUs, summing to 4.1 min.", "Gaussian-process model of a hybrid's correction to the bands, 3 runs: 1 to 2 s each on 4 vCPUs (Intel Xeon), summing to 4 s.", "HSE06+SOC single point with band energies, 3 runs (14 atoms, 8 k-points, light settings): from 2.7 min (bands at 12 k-points) to 3.6 min (bands at 9 k-points) on 32 vCPUs (Intel Xeon), summing to 9.7 min.", "r²SCAN+SOC single point with band energies, 3 runs (14 atoms, 24 k-points): from 78 s (bands at 75 k-points) to 2.0 min (bands at 74 k-points) on 16 vCPUs (Intel Xeon), summing to 4.9 min.", "BoltzTraP2, band interpolation and Boltzmann transport, 2 runs (14 atoms, 9 bands): 11 s (290 irreducible k-points) and 12 s (367 irreducible k-points) on 4 vCPUs (Intel Xeon).", "BoltzTraP2, band interpolation and search for valleys (14 atoms, 9 bands, 149 irreducible k-points): 4 s on 4 vCPUs (Intel Xeon).", "Together these used 7.7 vCPU-hours."]}}